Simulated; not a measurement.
{"formula": "Ti3Ni7", "space_group": "C2/m", "property": "electric field gradients and quadrupole couplings", "method": {"name": "r²SCAN", "program": "our DFT code", "known_error": "In our tests on 74 crystals, 83 quadrupole couplings of various elements lay typically 10% from the measured ones, and within 25% four times in five, though small ones can be far off."}, "notes": ["The gradients are for atoms at rest. Vzz is the tensor's principal value of largest size. A coupling is the size of eQVzz/h, for the isotope's tabulated quadrupole moment Q (Stone, IAEA, INDC(NDS)-0833, 2021). A site's number counts its element's sites in the structure's order.", "The gradient at Ni1, Ni2, Ni3 and Ni4 is less sure than the known error says. In our repeats of gradients over 0.3 × 10²¹ V/m² that passed our other checks, our DFT code's and VASP's sizes differed by over a quarter at 17 of 48 sites of Ni and 12 of 44 of Ir, against 4% of all others."], "caution": "Some of these results are doubtful; see the notes after them.", "structure": {"cell": {"a": 13.137, "b": 3.61, "c": 5.097, "beta": 102.72}, "sites": [["Ti", "2a", 0, 0, 0], ["Ti", "4i", 0.1934, 0, 0.6282], ["Ni", "2c", 0, 0, 0.5], ["Ni", "4i", 0.1989, 0, 0.1165], ["Ni", "4i", 0.4011, 0, 0.6919], ["Ni", "4i", 0.4026, 0, 0.1968]], "relaxed_in": "r²SCAN", "starting_structure": "a calculated one from the Alexandria database"}, "values": {"sites": {"Ti1": {"Vzz_1e21_V_per_m2": -1.3, "asymmetry": 0.27, "Vzz_axis": "towards a neighbouring Ni", "isotope": "49Ti", "quadrupole_coupling_size_MHz": 7.79, "highest_NQR_line_MHz": 1.66}, "Ti2": {"Vzz_1e21_V_per_m2": 0.86, "asymmetry": 0.69, "Vzz_axis": "at 42° to its shortest bond (to Ni)", "isotope": "49Ti", "quadrupole_coupling_size_MHz": 5.15, "highest_NQR_line_MHz": 1.05}, "Ni1": {"Vzz_1e21_V_per_m2": 2.66, "asymmetry": 0.63, "isotope": "61Ni", "quadrupole_coupling_size_MHz": 10.4, "highest_NQR_line_MHz": 5.54}, "Ni2": {"Vzz_1e21_V_per_m2": 2.6, "asymmetry": 0.67, "isotope": "61Ni", "quadrupole_coupling_size_MHz": 10.2, "highest_NQR_line_MHz": 5.46}, "Ni3": {"Vzz_1e21_V_per_m2": -1.83, "asymmetry": 0.3, "isotope": "61Ni", "quadrupole_coupling_size_MHz": 7.19, "highest_NQR_line_MHz": 3.65}, "Ni4": {"Vzz_1e21_V_per_m2": -4.2, "asymmetry": 0.07, "isotope": "61Ni", "quadrupole_coupling_size_MHz": 16.4, "highest_NQR_line_MHz": 8.23}}}, "ground_state": {"method": "r²SCAN", "program": "our DFT code", "energy_above_hull_meV_per_atom": 47, "magnetic_order": "none"}, "notes_on_the_results": {"notes": ["At Ni1, Ni2, Ni3 and Ni4, a coarser mesh of k-points may change the gradient by up to a quarter, or by 0.04 × 10²¹ V/m² where it is small.", "The remaining notes are on the crystal's structure and ground state.", "Another structure of this formula, one built by analogy with a form of Hf₃Ni₇, in space group P-1, lies 5 meV per atom below the crystal."]}, "run_times": {"this_property": ["Our DFT code, r²SCAN single point with electric field gradients, 2 runs (10 atoms): 47 s (1,600 k-points) and 1.7 min (3,600 k-points) on 16 vCPUs (Intel Xeon)."]}}